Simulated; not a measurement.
{"formula": "Zr2SnC", "space_group": "P6_3/mmc", "property": "the elastic constants, and the bulk, shear and Young's moduli", "method": {"name": "small strains, starting from the crystal as relaxed in vdW-DF2", "program": "VASP 6.6.1", "run_in": "vdW-DF2", "as_run": ["VASP strained the relaxed crystal, in vdW-DF2."], "in_general": "The cell is strained slightly along each independent direction, its atoms are relaxed, and the elastic constants are read from the stresses, in the ground state's own method and magnetic order. The moduli are Hill's means for a dense polycrystal at 0 K. They say how a perfect crystal gives at first, and nothing of when it yields or breaks. Our DFT code, VASP or ABINIT gives the forces and stresses, and our own scripts fit the constants to them. Outside our DFT code they also relax the atoms, and they correct VASP's stress for its cutoff."}, "notes": ["VASP strained the relaxed crystal, in vdW-DF2."], "structure": {"cell": {"a": 3.465, "c": 14.874}, "sites": [["Zr", "4f", "1/3", "2/3", 0.5844], ["Sn", "2c", "1/3", "2/3", 0.25], ["C", "2a", 0, 0, 0]], "relaxed_in": "vdW-DF2", "starting_structure": "a calculated one from the Materials Project"}, "values": {"bulk_modulus_in_GPa": 110, "shear_modulus_in_GPa": 68, "Young's_modulus_in_GPa": 170}, "notes_on_the_results": {"notes": ["Elastic constants in GPa (atoms relaxed under strains of about 2%, x along a and y in the plane of a and b): C₁₁ = 197, C₁₂ = 63.2, C₁₃ = 67.6, C₃₃ = 203, C₄₄ = 71.4.", "A polycrystal, by Hill's mean: bulk modulus 110 GPa, shear modulus 68.4 GPa, Young's modulus 170 GPa, Poisson's ratio 0.24."]}, "run_times": {"this_calculation": ["The learned potential PET-OMat, finite-difference Hessian to precondition DFT's relaxation, 4 runs (8 atoms): 9 to 10 s each on 4 vCPUs (AMD EPYC), summing to 37 s.", "VASP, vdW-DF2 relaxation in a fixed cell for the elastic constants, 4 runs (8 atoms, 2,000 k-points, 3 steps): 8.7 to 64 min each on 16 vCPUs, summing to 2.1 h.", "Together these used 33 vCPU-hours."]}}